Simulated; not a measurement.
{"material": "amorphous As₄₀Se₆₀", "family": "infrared chalcogenide glasses", "design": {"base": "As", "second": "Se", "second_percent": 60, "third": null, "third_percent": 0, "fourth": null, "fourth_percent": 0}, "nominal_atomic_percent": {"As": 40.0, "Se": 60.0}, "method": "One cell of this glass, which learned potentials quenched from the melt and DFT then relaxed. One cell's values scatter about the glass's. The melts were cooled under a load, which was chosen to bring six trial glasses near their measured densities. So fast a quench leaves more disorder than a real glass has, and the composition may really crystallise or unmix. VASP then calculated the cells in r²SCAN+rVV10 at one k-point, without spin. A cell counts as relaxed if no force is over 0.15 eV/Å. A learned potential proposes how the ions follow a strain or a field, and directions in which it slides are pinned. That can leave one cell's modulus a fifth too high. The moduli are Voigt's averages, an upper bound. Neighbours are counted within 0.4 Å of the sum of their covalent radii but not across four-membered rings, and their means are over the atoms. The mean bond length averages each kind of bond's median. The formation energy is from the elements' crystals and molecules, whose runs had their own cutoff and k-meshes, with no correction. The electrons' responses are plain r²SCAN's. The spectrum is of independent electrons on a finer mesh, with the empty bands raised by HSE06's shift. Tauc's line is fitted where α is 100,000 to 400,000 per cm. The index is at 1550 nm, from that spectrum alone. The index leaves out the defects' absorption, below the Tauc gap or under 0.25 eV in r²SCAN. A nearly gapless cell's index can be a fifth from the others'.", "check_against_measurements": {"summary": "Against measurements on chalcogenide films and glasses, this method's mean error, and its root-mean-square error in a change, were: density 3% low and 4% (32 cases, and 1 with no value); Young's modulus 14% low and 20% (32 cases); index 7% high and 11% (18 cases); dielectric constant κ 4% high and 24% (8 cases, and 2 with no value); Tauc gap 22% low and 29% (27 cases). Over amorphous materials of all sorts, they were 1% high and 2% for 50 bond lengths, and 1% high and 13% for 53 coordination numbers. Between like materials the Tauc gap did no better than predicting no change. There were too few cases to judge dielectric constant κ. No formation energy or thermal conductivity was compared.", "properties": {"density": {"bar": "met", "least_change_taken_as_resolved": "10%"}, "Young's modulus": {"bar": "missed, with an error in a change of 20%, against a bar of 13% and 44% for predicting no change", "least_change_taken_as_resolved": "22%"}, "refractive index": {"bar": "missed, with an error in a change of 11%, against a bar of 3.5% and 22% for predicting no change", "least_change_taken_as_resolved": "13%"}, "mean bond length": {"bar": "missed, with an error in a change of 2.7% among films, against a bar of 2% and 22% for predicting no change", "least_change_taken_as_resolved": "4%"}, "mean coordination number": {"bar": "missed, with an error in a change of 13% (15% among films), against a bar of 10% and 69% for predicting no change", "least_change_taken_as_resolved": "17%"}}, "failed": {"Tauc gap, between like materials": "an error in a change of 29%, against a bar of 9% and 24% for predicting no change"}}, "atoms_in_the_cell": {"As": 40, "Se": 60}, "density_g_per_cm3": 4.419, "youngs_modulus_gpa": 16.42, "mean_coordination": 2.4, "mean_bond_length_angstrom": 2.425, "formation_energy_ev_per_atom": -0.038, "bulk_modulus_gpa": 12.617, "shear_modulus_gpa": 6.399, "failures": [], "structure_from_the_learned_potential": {"cubic_cell_side_angstrom": 14.26, "positions_angstrom": {"As": [[8.386, 0.063, 6.527], [14.21, 12.774, 0.22], [13.785, 0.98, 14.184], [9.823, 8.009, 3.583], [5.356, 11.248, 7.937], [0.455, 4.795, 3.886], [10.422, 5.886, 0.406], [1.811, 9.205, 2.676], [11.022, 12.913, 12.953], [9.675, 3.198, 8.224], [10.733, 3.875, 3.362], [6.304, 5.625, 8.68], [3.957, 9.753, 5.275], [12.097, 9.472, 9.475], [8.424, 9.693, 0.941], [0.539, 1.335, 3.228], [4.077, 2.002, 4.385], [1.047, 4.558, 11.63], [5.12, 1.287, 11.054], [1.191, 10.019, 12.711], [4.448, 9.061, 12.484], [5.18, 13.04, 4.945], [12.855, 5.747, 9.9], [11.711, 11.665, 6.829], [12.401, 10.534, 2.171], [0.51, 6.245, 6.93], [12.683, 1.131, 7.698], [7.364, 11.894, 4.368], [10.408, 6.787, 7.253], [7.905, 13.328, 14.245], [9.09, 2.139, 0.097], [7.392, 2.881, 3.147], [1.904, 7.054, 14.184], [1.558, 12.289, 3.551], [9.08, 6.534, 10.833], [3.171, 1.712, 13.723], [3.691, 7.878, 7.772], [14.098, 12.043, 7.433], [3.379, 12.769, 10.15], [8.127, 8.614, 11.814]], "Se": [[2.069, 4.899, 5.652], [8.978, 7.891, 8.846], [2.564, 6.946, 2.251], [13.848, 13.808, 9.054], [1.129, 1.439, 12.395], [2.44, 2.777, 2.744], [1.253, 4.742, 14.053], [10.733, 10.221, 3.919], [5.98, 3.226, 8.408], [9.171, 2.435, 6.046], [10.978, 1.512, 9.365], [10.825, 11.463, 9.058], [8.652, 13.924, 4.184], [12.174, 4.962, 1.766], [4.522, 14.085, 12.929], [3.135, 10.234, 14.156], [6.682, 11.258, 0.349], [8.611, 4.983, 2.962], [2.974, 11.947, 7.92], [12.941, 4.037, 11.608], [4.883, 7.555, 5.712], [13.249, 6.357, 5.062], [12.035, 6.775, 13.042], [0.704, 12.348, 12.263], [11.476, 13.938, 6.172], [13.849, 4.377, 8.192], [8.074, 11.398, 6.543], [7.816, 2.268, 9.471], [6.851, 2.736, 0.805], [1.581, 9.13, 5.076], [6.786, 5.712, 11.016], [8.852, 13.348, 11.978], [2.037, 13.264, 1.331], [5.784, 12.338, 10.089], [10.386, 1.829, 2.105], [0.105, 10.263, 9.0], [13.409, 12.224, 3.646], [10.085, 9.962, 12.194], [4.274, 3.245, 12.214], [8.813, 7.794, 5.749], [5.054, 0.263, 3.025], [4.522, 10.181, 3.081], [12.268, 8.363, 7.325], [13.511, 2.796, 4.642], [13.669, 8.516, 2.188], [3.274, 0.892, 9.608], [2.732, 9.617, 10.872], [9.809, 4.1, 13.168], [11.878, 0.913, 12.724], [5.914, 0.323, 6.601], [3.991, 6.754, 13.04], [5.385, 3.991, 3.857], [0.575, 6.846, 10.775], [7.613, 7.777, 13.988], [11.607, 8.99, 13.726], [10.086, 12.809, 0.935], [3.915, 5.736, 8.842], [1.509, 14.252, 4.982], [7.555, 8.603, 2.923], [5.379, 9.047, 9.048]]}}, "structure_relaxed_by_dft": {"cubic_cell_side_angstrom": 14.271, "positions_angstrom": {"As": [[8.386, 0.084, 6.781], [0.01, 12.922, 0.261], [13.869, 1.122, 14.169], [9.905, 8.041, 3.465], [5.414, 11.138, 8.212], [0.398, 4.63, 3.827], [10.463, 5.959, 0.451], [1.61, 9.145, 2.676], [11.137, 13.0, 12.965], [9.838, 3.174, 8.208], [10.668, 3.783, 3.304], [6.252, 5.711, 8.666], [3.797, 9.751, 5.33], [11.911, 9.439, 9.353], [8.49, 9.74, 0.826], [0.507, 1.165, 3.269], [4.022, 2.089, 4.365], [1.054, 4.469, 11.594], [5.151, 1.384, 10.862], [1.234, 10.093, 12.812], [4.517, 9.107, 12.565], [5.082, 13.164, 4.984], [12.909, 5.841, 9.898], [12.156, 11.736, 6.76], [12.409, 10.621, 2.082], [0.518, 6.174, 6.83], [12.901, 1.117, 7.998], [7.086, 11.806, 4.409], [10.451, 6.853, 7.111], [7.967, 13.383, 14.213], [8.859, 2.267, 0.019], [7.294, 2.981, 3.145], [1.951, 7.031, 14.155], [1.64, 12.191, 3.519], [9.167, 6.574, 10.736], [3.212, 1.877, 13.559], [3.575, 7.922, 7.883], [0.111, 12.082, 7.941], [3.292, 12.893, 10.071], [8.271, 8.676, 11.708]], "Se": [[2.025, 4.725, 5.587], [9.025, 7.926, 8.736], [2.465, 6.917, 2.262], [13.727, 13.76, 9.548], [1.105, 1.554, 12.296], [2.361, 2.693, 2.697], [1.404, 4.679, 14.019], [10.675, 10.301, 3.771], [6.103, 3.285, 8.408], [9.105, 2.293, 6.091], [10.924, 1.37, 9.363], [10.839, 11.497, 8.766], [8.816, 13.464, 4.619], [12.177, 4.81, 1.712], [4.503, 14.206, 12.753], [3.173, 10.186, 0.016], [6.715, 11.359, 0.422], [8.62, 5.049, 2.954], [3.123, 11.756, 7.804], [12.936, 4.061, 11.559], [4.684, 7.533, 5.808], [13.236, 6.252, 4.992], [12.064, 6.8, 13.059], [0.86, 12.441, 12.367], [11.889, 14.023, 6.24], [13.828, 4.407, 8.176], [7.098, 10.584, 6.523], [7.942, 2.517, 9.599], [6.669, 2.923, 0.832], [1.43, 9.106, 5.092], [6.841, 5.826, 10.986], [8.974, 13.392, 11.949], [2.129, 13.283, 1.365], [5.682, 12.396, 10.251], [10.097, 1.778, 2.023], [0.019, 10.151, 9.319], [13.484, 12.194, 3.616], [10.205, 10.031, 12.151], [4.298, 3.351, 11.989], [8.856, 7.911, 5.632], [5.275, 0.421, 3.097], [4.517, 10.271, 3.196], [12.342, 8.373, 7.205], [13.437, 2.65, 4.609], [13.571, 8.504, 2.141], [3.294, 0.947, 9.382], [2.773, 9.678, 10.967], [9.71, 4.248, 13.199], [11.867, 1.041, 12.832], [5.935, 0.202, 6.795], [4.076, 6.775, 13.069], [5.297, 4.111, 3.909], [0.67, 6.823, 10.756], [7.693, 7.832, 13.884], [11.749, 9.044, 13.693], [10.098, 12.767, 0.899], [3.867, 5.793, 8.948], [1.574, 14.144, 5.005], [7.632, 8.535, 2.751], [5.405, 8.947, 9.199]]}}, "run_times": ["melt and quench on a learned NEP in LAMMPS, and an anneal on PET-MAD-S 1.6, 6 runs (100 atoms): 1,158 to 1,281 s each on 4 vCPUs (AMD EPYC).", "r²SCAN+rVV10 relaxation in VASP, 6 runs (100 atoms): 591 to 2,623 s each on 16 vCPUs (AMD EPYC, Intel Xeon).", "r²SCAN response to a field in VASP, 3 runs (100 atoms): 1,380 to 2,401 s each on 16 vCPUs (AMD EPYC, Intel Xeon).", "r²SCAN+rVV10 force constants in VASP, 3 runs (100 atoms): 415 to 450 s each on 16 vCPUs (AMD EPYC, Intel Xeon).", "r²SCAN+rVV10 elastic constants in VASP, 6 runs (100 atoms): 533 to 1,051 s each on 16 vCPUs (AMD EPYC, Intel Xeon).", "HSE06 levels in VASP, 4 runs (100 atoms): 165 to 238 s each on 16 vCPUs (AMD EPYC, Intel Xeon).", "r²SCAN optical spectrum in VASP, 4 runs (100 atoms): 398 to 748 s each on 16 vCPUs (AMD EPYC, Intel Xeon).", "r²SCAN response to a field in VASP, with no result: 75 s on 16 vCPUs (AMD EPYC)."]}